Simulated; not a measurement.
{"formula": "Ra2PuSnO6", "space_group": "Fm-3m", "property": "band gap", "method": {"name": "HSE06, without phonons or spin–orbit coupling", "program": "dft", "known_error": "We have no test on such magnets, and in our tests on four magnetic dioxides of actinides HSE06 missed the measured gap by 0.3 eV on average."}, "notes": ["Whether the gap is direct is judged in the zone of the magnetic cell, which is twice as large as the crystal's primitive cell and folds its bands.", "Spin–orbit coupling, which is left out, splits a partly filled f shell, and may change this gap markedly.", "The remaining notes are on the crystal's structure and ground state.", "Nearly all the compounds of Ra from which the hull is built are copies of like elements' compounds, so a missing competing phase is likelier than usual.", "A partly filled 5f shell has several states in r²SCAN, and a calculation can end in one that is up to 0.1 eV per atom above the lowest, with another gap and another ranking of the magnetic orders.", "r²SCAN puts the filled 5f levels of plutonium too high and the empty ones too low, so the real gap may be much wider than r²SCAN's, as it was by 1.5 to 2 eV in our tests of three dioxides.", "r²SCAN can choose the wrong magnetic order, or give one to a crystal that really has none."], "caution": "The crystal's structure or ground state is in some doubt; see the notes after the results.", "values": {"band_gap_eV": 3.3, "gap_type": "indirect", "least_direct_gap_eV": 3.36, "band_gap_with_spin_orbit_eV": null}, "structure": {"cell": {"a": 8.607}, "sites": [["Ra", "8c", 0.25, 0.25, 0.25], ["Pu", "4a", 0, 0, 0], ["Sn", "4b", 0.5, 0.5, 0.5], ["O", "24e", 0.2578, 0, 0]], "relaxed_in": "r²SCAN", "starting_structure": "a guess, made by putting other elements into another crystal's structure, with its cell estimated from like compounds, by learned potentials and a fit to DFT's volumes"}, "ground_state": {"method": "r²SCAN", "program": "dft", "energy_above_hull_meV_per_atom": 0, "band_gap_eV": 0.91, "band_gap_with_spin_orbit_eV": 0.96, "magnetic_order": "antiferromagnetic"}, "notes_on_the_results": {"notes": ["HSE06 with spin–orbit coupling isn't set up here for magnets. The change that the coupling makes in r²SCAN would leave a gap of 3.35 eV, but what it does to this partly filled shell there needn't hold in HSE06.", "The remaining notes are on the crystal's structure and ground state.", "The ground state's moments on plutonium are the spins alone, without the orbital moments that spin–orbit coupling brings. The real moments on plutonium, and their order, may be quite different, or they may vanish."]}, "run_times": {"this_property": ["HSE06 single point with band energies, 2 runs (20 atoms, 16 k-points, bands at 3 k-points, spin-polarised): 3.8 to 4.2 min each on 32 vCPUs.", "PBEsol+U single point, 2 runs (20 atoms, 16 k-points, spin-polarised): 16 to 20 s each on 4 vCPUs (Intel Xeon).", "PBEsol+U search for the lowest filling of the orbitals (20 atoms, 16 k-points, spin-polarised, light settings): 62 s on 4 vCPUs (Intel Xeon).", "Together these used 4.4 vCPU-hours."]}}